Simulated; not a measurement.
{"formula": "Rb4SrPu3O12", "space_group": "Im-3m", "property": "magnetic ground state among collinear orders", "method": {"name": "r²SCAN+U (U = 1 eV on Pu)", "program": "dft", "known_error": "Our tests don't give its error for the magnetic order of a compound of Np or Pu, and it can choose the wrong order, or give one to a crystal that really has none."}, "notes": ["The moments are spins alone, and a site's is that within a sphere whose radius is about 0.4 of its atom's shortest bond.", "A label such as O1 counts that element's sites, in the structure's order.", "The values with spin–orbit coupling rest on a further run, with no atom moved and the spins started along c. All the others leave it out. A small change in an actinide's spin doesn't show that the coupling matters little.", "The moments on plutonium are the spins alone, without the orbital moment, which opposes the spin and is usually as large or larger. The real moments on plutonium, and their order, may be quite different, or they may vanish."], "caution": "Some of these results are doubtful; see the notes after them.", "structure": {"cell": {"a": 8.712}, "sites": [["Rb", "8c", 0.25, 0.25, 0.25], ["Sr", "2a", 0, 0, 0], ["Pu", "6b", 0, 0.5, 0.5], ["O", "12d", 0.25, 0, 0.5], ["O", "12e", 0.2817, 0, 0]], "relaxed_in": "r²SCAN+U (U = 1 eV on Pu)", "starting_structure": "a calculated one from the Alexandria database"}, "values": {"magnetic_order": "ferromagnetic", "kind_of_order_is_decided_in_this_method": true, "net_moment_μB_per_formula_unit": 6.0, "magnetisation_T": 0.21, "site_moments_μB": {"Pu": 1.93, "O1": -0.09, "O2": -0.11}, "with_spin_orbit": {"sizes_of_spin_moments_μB": {"Pu": 1.77}, "net_spin_moment_μB_per_formula_unit": 5.65}, "without_it_on_the_same_k_points": {"sizes_of_spin_moments_μB": {"Pu": 1.93}, "net_spin_moment_μB_per_formula_unit": 6.0}, "list_of_orders": [{"order": "parallel spins", "energy_meV_per_magnetic_atom": 0}, {"order": "spins opposed in 1/6 of the Pu–Pu pairs at 4.36 Å and 1/3 at 6.16 Å", "energy_meV_per_magnetic_atom": 1.2}, {"order": "spins opposed in 1/3 of the Pu–Pu pairs at 4.36 Å and half at 6.16 Å", "energy_meV_per_magnetic_atom": 2.4}, {"order": "spins opposed in 1/3 of the Pu–Pu pairs at 4.36 Å and 2/3 at 6.16 Å", "energy_meV_per_magnetic_atom": 3.1}, {"order": "spins opposed in all of the Pu–Pu pairs at 4.36 Å and none at 6.16 Å", "energy_meV_per_magnetic_atom": 7.3}]}, "ground_state": {"method": "r²SCAN+U", "program": "dft", "energy_above_hull_meV_per_atom": 0}, "notes_on_the_results": {"notes": ["By their coarse meshes of k-points, the list's energies can be several meV off.", "The pairs that O bridges at over 140° are Pu–O–Pu at 4.36 Å (180°).", "This is the lowest state found from eight collinear starts. The list's distances and energies, per Pu, are from rougher runs with fewer k-points, on the structure relaxed from parallel spins. With the two compared states relaxed and with the full k-points, the best other state of short period (spins opposed in 1/3 of the pairs at 4.36 Å and half at 6.16 Å) lies 2.0 meV per Pu higher. An order that turns over less often, as with two layers up and two down, or unevenly, as with one spin in four, lies closer to parallel spins, at +1.2 meV per Pu with the full k-points, but isn't counted as the best other state. The list leaves out further states, from +4.8 up.", "An order of the f orbitals shifts atoms by up to 0.09 Å, which is averaged out in the structure that is given. Before that averaging, Pu has 6 O (2 at 1.90, 2 at 2.09 and 2 at 2.27 Å).", "The electrons with a U may settle in several states, and this is the lowest that a search found in this cell. The orbitals with a U have less symmetry than the starting structure, and the atoms were free to follow."]}}